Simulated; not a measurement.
{"material": "amorphous SiO₂/largely crystalline HfO₂ with an oxide layer of 75% Li and 25% Sc", "family": "dipole layers between amorphous silica and largely crystalline hafnia", "design": {"dopant": "Li", "codopant": "Sc", "share": 25}, "added_cations_1e14_per_cm2": {"Li": 5.44, "Sc": 1.81}, "method": "Learned potentials made this structure. NEP89 quenched the two films, and PET-MAD relaxed them, and then, with every mass set to 25 u, melted the middle of the stack at 5000 K, held it at 3200 K for 4.5 ps, cooled it to 1400 K in 9 ps and then to 100 K, and relaxed it. r²SCAN at 500 eV (PAW, Γ point, dipole correction) then relaxed it for up to 12 steps, towards 0.12 eV/Å. Atoms tagged 0 stayed where the potentials put them, and those tagged 2 moved as one body. The undoped stacks' and crystalline oxides' values were calculated beforehand in the DFT code, with the same PAW files. A threshold shift is the vacuum step of a blank, which is the same stack with a layer of HfO₂, less this stack's.", "check_against_measurements": "This method missed its check: for six elements, differences between mean shifts were 0.32 V off, where 0.25 was allowed and predicting no change gives 0.44. That supports a large change's direction, and not its size. The other quantities are unchecked. No measured shift was compared for Li. Measured with Sc alone, in other stacks: −0.05 V for a whole film of its oxide, with fixed charge taken out (Adachi et al., ECS Transactions 11(4), 157, 2007).", "limits": "There is no silicon channel, gate metal or fixed charge, and the layer was put at the interface by hand. The potentials have no explicit long-range electrostatics. PET-MAD's energies favour large dipoles more than r²SCAN's do, so it probably exaggerates differences between layers. The slab's free faces can set its gap. The melt's height is fixed by an assumed volume for each oxide, which the added thickness mostly repeats.", "note": "This is one small glass. Its step scatters from glass to glass by 0.6 to 1.2 V, depending on the layer, so only the mean of many is a prediction. A state's shares are as the DFT code divides it among the atoms, and another division would give other shares.", "zero_of_the_shifts": "The blank only adds HfO₂ to HfO₂, which should shift nothing, yet its vacuum step lies 0.26 ± 0.05 V from that of the stack with no layer, for an unknown cause. So the zero of these shifts is unsure by about that much, and those from the blank were mostly more negative than the measured ones.", "threshold_shift_of_all_cells_V": {"mean": -0.676, "standard_error": 0.066, "cells": 127, "mean_from_the_stack_with_no_layer": -0.414}, "r2SCAN": {"vacuum_step_hafnia_less_silica_eV": -0.848, "slab_gap_eV": 4.363, "highest_filled_state_shares": {"Si": 0.0, "O": 0.93, "Hf": 0.05, "Li": 0.01, "Sc": 0.0}, "lowest_empty_state_shares": {"Si": 0.0, "O": 0.41, "Hf": 0.58, "Li": 0.0, "Sc": 0.0}, "threshold_shift_V": -0.113, "largest_force_left_eV_per_angstrom": 0.086, "dopants": {"Li": {"effective_coordination_number": 3.21, "oxygen_bond_angstrom": 2.012, "share_of_its_oxygens_on_Si": 0.87, "share_of_its_oxygens_on_Hf": 0.4}, "Sc": {"effective_coordination_number": 4.95, "oxygen_bond_angstrom": 2.085, "share_of_its_oxygens_on_Si": 0.45, "share_of_its_oxygens_on_Hf": 0.55}}, "Si_O_Si_bridges": 43, "oxygens_on_one_Si": 10, "O_O_bonds": 0}, "structure_from_the_learned_potentials": {"cell_angstrom": [10.5, 10.5, 28.0], "elements": "Si O Si O O Si Si O Si O O O O Si O Si O O O O Si O Si O O Si Si Si O O O O Si O O Si O O O Si O O O Si O Si O O O O O O O Si Si O O O O O O O Si Si Si O Si O O Si O O Hf Hf Hf Hf Hf O O O Hf Hf O Hf Hf O O O O O O Hf O O O O O O Hf Hf O Hf O O O O O O Hf O O O Hf O Hf O Hf Hf O O O O O Hf O Hf O O O O O Hf Hf O Hf Hf O O O O O O O O O Li Li O Sc O Li Li Li O Li O Sc O", "tags": "11110010100100000000010111100001010100101010001010110011000111111111001122212222211122112112121211111212111212122212112122121212122112212111212211111111111111", "positions_angstrom": [[7.257, 4.799, 9.237], [3.857, 1.796, 9.898], [1.218, 1.096, 13.243], [1.776, 10.466, 14.171], [0.617, 8.298, 5.908], [5.634, 7.336, 8.589], [5.721, 4.372, 11.617], [6.863, 6.361, 9.039], [10.165, 7.672, 11.428], [8.092, 10.269, 7.985], [0.619, 5.64, 6.044], [5.078, 8.16, 9.85], [3.835, 1.949, 5.418], [0.667, 4.243, 6.874], [4.625, 6.351, 7.763], [8.202, 0.136, 6.39], [4.425, 3.103, 7.66], [7.179, 9.641, 5.578], [0.771, 4.534, 8.473], [8.822, 2.155, 8.619], [4.677, 1.736, 8.498], [6.173, 3.923, 10.103], [8.435, 2.931, 7.252], [4.448, 10.262, 11.433], [7.213, 4.837, 12.296], [3.382, 6.25, 11.513], [3.222, 0.667, 10.876], [1.352, 7.004, 6.504], [7.817, 1.752, 6.267], [5.42, 7.312, 5.417], [9.778, 3.491, 6.552], [0.041, 6.436, 10.39], [3.579, 0.453, 6.061], [10.24, 0.674, 12.542], [2.006, 3.444, 6.442], [4.822, 8.69, 11.369], [9.753, 10.49, 5.91], [1.272, 7.04, 8.138], [3.48, 7.851, 11.817], [5.799, 8.831, 5.983], [6.129, 8.461, 12.263], [2.869, 7.014, 5.956], [1.03, 2.613, 13.805], [7.788, 0.97, 9.033], [6.238, 1.427, 8.822], [0.658, 9.84, 6.406], [8.615, 4.757, 10.126], [2.009, 0.063, 5.851], [2.874, 5.652, 12.959], [0.725, 9.852, 8.015], [8.167, 0.464, 10.563], [10.382, 8.986, 10.438], [3.978, 0.544, 7.639], [3.627, 3.347, 6.264], [3.731, 6.129, 14.374], [2.279, 10.112, 10.086], [5.976, 8.555, 7.576], [4.214, 4.76, 5.665], [7.401, 4.099, 7.775], [3.039, 7.452, 15.015], [0.59, 7.638, 12.736], [4.946, 3.454, 12.634], [8.708, 4.292, 11.693], [1.12, 5.926, 9.321], [9.517, 1.252, 11.219], [4.887, 5.736, 11.257], [0.736, 10.088, 9.614], [9.824, 4.742, 12.736], [4.566, 9.791, 5.5], [4.319, 6.324, 6.16], [2.376, 1.438, 12.028], [2.47, 5.778, 10.257], [6.844, 4.363, 21.052], [9.432, 2.61, 22.15], [4.182, 9.612, 22.143], [2.566, 4.246, 16.969], [9.434, 9.61, 22.148], [8.285, 0.863, 22.576], [5.435, 6.111, 20.567], [2.714, 6.112, 20.763], [1.598, 4.363, 21.054], [5.489, 6.094, 18.504], [3.583, 2.478, 16.938], [10.448, 2.624, 18.372], [9.431, 6.109, 22.15], [5.476, 4.366, 22.526], [0.519, 5.572, 14.924], [1.364, 4.244, 18.915], [0.225, 7.865, 22.516], [4.146, 4.548, 18.282], [6.442, 2.526, 16.932], [1.598, 7.863, 21.046], [1.322, 7.944, 18.938], [8.284, 4.363, 22.578], [6.532, 9.664, 16.891], [0.225, 4.358, 22.524], [8.308, 4.354, 15.183], [1.278, 0.958, 18.744], [2.595, 8.038, 16.936], [10.442, 9.595, 18.377], [1.272, 9.554, 16.903], [6.847, 7.858, 21.048], [5.307, 6.234, 14.025], [2.711, 2.615, 20.766], [6.552, 0.836, 18.939], [4.067, 0.792, 18.735], [9.387, 4.571, 18.202], [0.187, 2.605, 20.568], [5.059, 2.578, 18.419], [7.966, 6.109, 20.756], [4.142, 7.605, 18.215], [5.432, 2.621, 20.567], [6.848, 0.863, 21.048], [2.711, 9.613, 20.755], [7.839, 0.822, 17.397], [5.474, 0.864, 22.515], [10.228, 3.906, 14.747], [5.174, 9.567, 18.397], [8.285, 7.856, 22.576], [6.6, 4.288, 18.93], [7.96, 2.614, 20.761], [3.035, 7.866, 22.573], [6.628, 7.908, 18.885], [4.182, 2.614, 22.153], [8.077, 7.603, 14.913], [1.596, 0.862, 21.049], [1.763, 6.15, 17.17], [3.034, 0.861, 22.574], [0.123, 1.047, 10.036], [0.184, 9.614, 20.562], [5.475, 7.863, 22.519], [7.789, 8.016, 16.829], [7.753, 4.149, 17.05], [3.034, 4.366, 22.583], [4.183, 6.113, 22.152], [0.253, 6.103, 18.495], [5.434, 9.608, 20.56], [3.6, 4.813, 15.32], [0.912, 3.118, 16.587], [6.824, 6.072, 16.98], [0.19, 6.108, 20.569], [9.286, 0.845, 18.811], [0.225, 0.858, 22.522], [7.958, 9.61, 20.766], [8.611, 7.587, 11.89], [1.987, 8.698, 13.586], [7.699, 9.132, 11.352], [3.836, 9.657, 16.843], [7.092, 6.998, 13.282], [9.428, 7.556, 17.988], [9.984, 7.205, 14.366], [3.087, 3.124, 12.877], [5.406, 4.153, 14.371], [8.994, 2.414, 16.876], [0.92, 5.825, 13.078], [9.019, 9.739, 16.874], [2.657, 0.718, 17.208], [8.855, 2.672, 11.582]]}, "structure_after_r2SCAN": {"cell_angstrom": [10.5, 10.5, 28.0], "elements": "Si O Si O O Si Si O Si O O O O Si O Si O O O O Si O Si O O Si Si Si O O O O Si O O Si O O O Si O O O Si O Si O O O O O O O Si Si O O O O O O O Si Si Si O Si O O Si O O Hf Hf Hf Hf Hf O O O Hf Hf O Hf Hf O O O O O O Hf O O O O O O Hf Hf O Hf O O O O O O Hf O O O Hf O Hf O Hf Hf O O O O O Hf O Hf O O O O O Hf Hf O Hf Hf O O O O O O O O O Li Li O Sc O Li Li Li O Li O Sc O", "tags": "11110010100100000000010111100001010100101010001010110011000111111111001122212222211122112112121211111212111212122212112122121212122112212111212211111111111111", "positions_angstrom": [[7.242, 4.797, 9.212], [3.856, 1.778, 9.898], [1.221, 1.194, 13.212], [1.758, 10.726, 14.354], [0.617, 8.298, 5.908], [5.634, 7.336, 8.589], [5.672, 4.291, 11.506], [6.863, 6.361, 9.039], [10.129, 7.626, 11.409], [8.092, 10.269, 7.985], [0.619, 5.64, 6.044], [5.049, 8.16, 9.825], [3.835, 1.949, 5.418], [0.667, 4.243, 6.874], [4.625, 6.351, 7.763], [8.202, 0.136, 6.39], [4.425, 3.103, 7.66], [7.179, 9.641, 5.578], [0.771, 4.534, 8.473], [8.822, 2.155, 8.619], [4.677, 1.736, 8.498], [6.145, 3.878, 10.001], [8.435, 2.931, 7.252], [4.438, 10.218, 11.435], [7.162, 4.742, 12.176], [3.379, 6.181, 11.38], [3.237, 0.629, 10.857], [1.352, 7.004, 6.504], [7.817, 1.752, 6.267], [5.42, 7.312, 5.417], [9.778, 3.491, 6.552], [0.109, 6.393, 10.419], [3.579, 0.453, 6.061], [10.272, 0.636, 12.551], [2.006, 3.444, 6.442], [4.776, 8.641, 11.353], [9.753, 10.49, 5.91], [1.272, 7.04, 8.138], [3.443, 7.767, 11.753], [5.799, 8.831, 5.983], [6.08, 8.41, 12.233], [2.869, 7.014, 5.956], [0.996, 2.756, 13.538], [7.788, 0.97, 9.033], [6.238, 1.427, 8.822], [0.658, 9.84, 6.406], [8.615, 4.716, 10.069], [2.009, 0.063, 5.851], [2.791, 5.465, 12.733], [0.725, 9.852, 8.015], [8.172, 0.434, 10.558], [10.403, 8.95, 10.44], [3.978, 0.544, 7.639], [3.627, 3.347, 6.264], [3.648, 5.88, 14.156], [2.293, 10.082, 10.06], [5.976, 8.555, 7.576], [4.214, 4.76, 5.665], [7.401, 4.099, 7.775], [2.849, 7.146, 14.756], [0.472, 7.626, 12.778], [4.89, 3.354, 12.484], [8.681, 4.243, 11.624], [1.134, 5.912, 9.293], [9.529, 1.204, 11.217], [4.905, 5.701, 11.17], [0.745, 10.052, 9.613], [9.763, 4.759, 12.654], [4.566, 9.791, 5.5], [4.319, 6.324, 6.16], [2.396, 1.346, 12.034], [2.548, 5.736, 10.083], [6.658, 3.981, 20.613], [9.245, 2.228, 21.712], [3.995, 9.23, 21.704], [2.422, 3.839, 16.618], [9.247, 9.227, 21.709], [8.098, 0.481, 22.137], [5.249, 5.729, 20.129], [2.527, 5.73, 20.324], [1.411, 3.981, 20.616], [5.269, 5.71, 18.094], [3.416, 2.094, 16.472], [10.265, 2.231, 17.947], [9.244, 5.726, 21.711], [5.289, 3.984, 22.088], [0.098, 5.45, 15.021], [1.17, 3.834, 18.499], [0.038, 7.483, 22.078], [3.966, 4.124, 17.938], [6.249, 2.158, 16.515], [1.411, 7.481, 20.608], [1.139, 7.599, 18.51], [8.097, 3.981, 22.14], [6.332, 9.31, 16.497], [0.038, 3.976, 22.086], [7.992, 3.989, 14.787], [1.066, 0.557, 18.176], [2.403, 7.661, 16.684], [10.263, 9.255, 17.936], [1.017, 9.079, 16.39], [6.66, 7.476, 20.61], [5.213, 6.06, 13.862], [2.524, 2.233, 20.328], [6.349, 0.48, 18.508], [3.844, 0.424, 18.278], [9.211, 4.21, 17.75], [-0.0, 2.223, 20.13], [4.85, 2.148, 17.998], [7.779, 5.727, 20.318], [3.986, 7.286, 17.912], [5.245, 2.239, 20.128], [6.661, 0.481, 20.61], [2.524, 9.231, 20.316], [7.644, 0.472, 16.965], [5.287, 0.482, 22.077], [9.983, 3.747, 14.588], [4.95, 9.246, 17.974], [8.098, 7.474, 22.137], [6.428, 3.93, 18.515], [7.774, 2.232, 20.323], [2.848, 7.484, 22.135], [6.465, 7.514, 18.466], [3.995, 2.232, 21.714], [7.954, 7.293, 14.665], [1.409, 0.48, 20.61], [1.748, 5.748, 16.917], [2.848, 0.479, 22.135], [0.133, 1.015, 10.038], [-0.003, 9.232, 20.124], [5.289, 7.481, 22.081], [7.582, 7.657, 16.566], [7.528, 3.784, 16.691], [2.847, 3.984, 22.145], [3.996, 5.731, 21.714], [0.081, 5.716, 18.041], [5.247, 9.226, 20.121], [3.487, 4.507, 15.005], [0.734, 2.773, 16.187], [6.6, 5.692, 16.577], [0.004, 5.726, 20.131], [9.065, 0.501, 18.396], [0.038, 0.476, 22.084], [7.771, 9.228, 20.328], [8.552, 7.515, 11.735], [1.788, 8.7, 13.731], [7.642, 9.091, 11.35], [3.609, 9.284, 16.414], [6.993, 6.814, 13.064], [9.257, 7.198, 17.637], [9.804, 7.108, 14.314], [3.002, 3.259, 12.874], [5.51, 3.951, 14.209], [8.816, 2.07, 16.43], [0.849, 5.785, 13.144], [8.818, 9.376, 16.489], [2.381, 0.344, 16.48], [8.868, 2.623, 11.58]]}, "run_times": ["melt and quench of 2 cells with the learned potential PET-MAD, 64 runs (158 atoms): 2,094 to 6,253 s each on 4 vCPUs (AMD EPYC, Intel Xeon).", "r²SCAN relaxation, 127 runs (158 atoms): 86 to 1,004 s each on 16 vCPUs (AMD EPYC, Intel Xeon).", "HSE06 single point, 4 runs (158 atoms): 359 to 595 s each on 16 vCPUs (AMD EPYC, Intel Xeon)."]}